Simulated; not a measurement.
{"subject": "Segregation of N as an interstitial to the Σ5 (210)[001] symmetric tilt boundary of Al3Sc (L12)", "series": ["Guests as interstitials at the Σ5 (210)[001] symmetric tilt boundary of Al3Sc (L12), in which the guest changes", "N as an interstitial at the grain boundaries of Al3Sc (L12), in which the boundary changes"], "method": "Plane-wave PAW r²SCAN, at a cutoff of 510 eV, with no spin–orbit coupling, zero-point energy or entropy. The periodic cell has 168 sites and one guest for every 1.12 nm² of the boundary, 9.1 Å from its images. Its size is fixed, and its second boundary, whose atoms are held, is 13.2 Å away. The learned potential PET-MAD proposed forms at the boundary from 65 starts. r²SCAN relaxed 6 of those forms, mostly the likeliest to be lowest. The perfect crystal, in a cell of 108 sites, was searched likewise. Throughout, the perfect crystal included, the guest is an added atom. It may prefer another sort of site, which isn't compared here. A guest beside a vacancy wasn't tried, and a large one may lie lower there. Relaxations ran to 0.015 eV/Å, looser than the program's default, on 3 k-points with a Gaussian smearing of 0.25 eV. Each energy is a single point on 18 k-points, at a smearing of 0.15 eV, with a search for lower electronic states, extrapolated to no smearing. In those the program solves a few k-points and interpolates to the rest, which isn't its default, and the search's trials take a coarser mesh. The other cells' meshes are about as dense. The other methods are such single points on r²SCAN's lowest structures, scaled to their own volume of Al3Sc: PBEsol (480 eV, lengths × 0.9961) and RPBE (480 eV, lengths × 1.0128). Neighbours are an element's atoms up to 1.25 times as far as its nearest. A Bader charge is left out where the program warned that the basins are ill-defined. A segregation energy is a form's energy less that of the guest's lowest form in the perfect crystal, so a negative one means that the boundary binds it. Whether the guest would dissolve or precipitate isn't tested.", "known_errors": "In our tests on 6 cases in conducting compounds, twice the area moved the lowest segregation energy by 0.03 eV on average (3% of the mean size, and at most 0.05 eV), and the change in the work of separation by 0.02 eV on average (2% of the mean size, and at most 0.03 eV). Harder searches on other potentials found a form over 0.05 eV lower, in the bulk or at the boundary, in 1 of 20 random cases, and on the faces in 1 of 20. The wider cells were of NiAl, RuAl and TiN, the searches were in those, ZrN and TaN, and neither had a silicide or an antisite. An added guest in a conducting compound has many forms. ", "lab_check": "Too few measurements could be compared to pass or fail our segregation energies in conducting compounds. Against the only one, a loosely measured free energy in NiAl, r²SCAN bound the guest too strongly, by 438% of the measured size.", "clean_boundary": {"method": "r²SCAN", "crystal": "L12", "sigma": 5, "disorientation_deg": 36.87, "energy_J_m2": 0.9, "excess_volume_A": 0.41, "work_of_separation_J_m2": 2.28, "roomiest_hole_radius_A": 2.34, "roomiest_hole_radius_in_the_bulk_A": 2.04, "repeat_in_coincidence_cells": 1, "found_by": "A search of 1,721 trials on interatomic potentials, ranked by the learned PET-MAD, varied the grains' slide, the boundary's number of atoms and its repeat, at the crystal's composition. r²SCAN relaxed the lowest candidates, and this is the lowest of those that ended soundly, or the simplest that ties with it. Another form lies within 3% of its energy."}, "in_the_perfect_crystal": [{"form": "interstitial", "r²SCAN": {"nearest_site_of_the_clean_cell_A": 2.04, "guest_to_neighbours_A": {"Al": [2.02, 2.02, 2.02, 2.02], "Sc": [2.16, 2.16]}, "guest_Voronoi_volume_A3": 8.8, "largest_move_of_the_host_A": 0.12, "guest_Bader_charge_e": -2.69}}, {"form": "interstitial", "r²SCAN": {"nearest_site_of_the_clean_cell_A": 1.68, "guest_to_neighbours_A": {"Al": [1.83, 1.83, 1.84], "Sc": [2.06]}, "guest_Voronoi_volume_A3": 10.4, "largest_move_of_the_host_A": 0.15, "guest_Bader_charge_e": -2.44, "above_the_lowest_eV": 0.7}}], "at_the_boundary": [{"form": "interstitial, 1.2 Å from the plane", "such_places_per_nm2": 5.36, "r²SCAN": {"nearest_site_of_the_clean_cell_A": 1.79, "guest_to_neighbours_A": {"Al": [1.93, 1.93, 1.94], "Sc": [2.17, 2.18]}, "guest_Voronoi_volume_A3": 10.9, "largest_move_of_the_host_A": 0.16, "segregation_energy_eV": -0.75}}, {"form": "interstitial, 2.2 Å from the plane", "such_places_per_nm2": 5.36, "r²SCAN": {"nearest_site_of_the_clean_cell_A": 1.8, "guest_to_neighbours_A": {"Al": [1.92, 1.94, 1.94], "Sc": [2.14, 2.15]}, "guest_Voronoi_volume_A3": 11.0, "largest_move_of_the_host_A": 0.17, "segregation_energy_eV": -0.75}}, {"form": "interstitial, 0.5 Å from the plane", "such_places_per_nm2": 5.36, "r²SCAN": {"nearest_site_of_the_clean_cell_A": 1.57, "guest_to_neighbours_A": {"Al": [1.86, 1.86, 1.91], "Sc": [2.29, 2.29]}, "guest_Voronoi_volume_A3": 10.6, "largest_move_of_the_host_A": 0.3, "segregation_energy_eV": -0.73}}, {"form": "interstitial, 3.0 Å from the plane", "such_places_per_nm2": 5.36, "r²SCAN": {"nearest_site_of_the_clean_cell_A": 1.98, "guest_to_neighbours_A": {"Al": [1.98, 2.01, 2.01, 2.03], "Sc": [2.16, 2.16]}, "guest_Voronoi_volume_A3": 8.7, "largest_move_of_the_host_A": 0.12, "segregation_energy_eV": -0.45}}, {"form": "interstitial, 2.7 Å from the plane", "such_places_per_nm2": 5.36, "r²SCAN": {"nearest_site_of_the_clean_cell_A": 2.02, "guest_to_neighbours_A": {"Al": [2.01, 2.02, 2.02, 2.05], "Sc": [2.24, 2.26]}, "guest_Voronoi_volume_A3": 9.3, "largest_move_of_the_host_A": 0.11, "segregation_energy_eV": -0.4}}, {"form": "interstitial, 0.4 Å from the plane", "such_places_per_nm2": 5.36, "r²SCAN": {"nearest_site_of_the_clean_cell_A": 1.7, "guest_to_neighbours_A": {"Al": [1.9, 1.94, 1.94], "Sc": [2.21, 2.34]}, "guest_Voronoi_volume_A3": 11.1, "largest_move_of_the_host_A": 0.3, "segregation_energy_eV": -0.31}}], "lowest_form": {"segregation_energy_eV": {"r²SCAN": -0.75, "PBEsol": -0.64, "RPBE": -0.7}, "agreement": "The methods agree on the sign. In r²SCAN, PBEsol and RPBE the boundary binds the guest. They span 0.11 eV, or 15% of the largest."}, "cohesion": {"method": "The cell is parted at the weakest cut that was found for the clean boundary (others may be as weak) by 13 Å of vacuum, with a dipole correction, and relaxed. The change in the work of separation is the guest's energy on the faces less that in its lowest form at the boundary (Rice and Wang's measure), so a positive one strengthens it and a negative one embrittles it. This is ideal brittle parting, with no plasticity, and it matters only as far as the guest gathers there. r²SCAN relaxed 4 of the potential's forms on the faces.", "lab_check": "Too few measurements could be compared to pass or fail our changes to cohesion in conducting compounds. r²SCAN had the right sign for 0 of 2 guests that mechanical tests find to strengthen NiAl's boundaries, or for 2 of 2 with the guest left where the cut finds it. No other compound was checked.", "with_the_guest_in_its_lowest_form_on_or_just_under_either_face": {"form": "added, 1.8 Å beneath the outermost plane of a face that ends in Al, though open to the vacuum", "r²SCAN": {"guest_to_neighbours_A": {"Al": [1.97, 1.97, 1.97], "Sc": [2.09, 2.18]}, "largest_move_of_the_host_A": 0.19, "guest_Bader_charge_e": -2.48, "change_in_work_function_eV": 0.01, "segregation_energy_eV": -1.4}, "change_in_work_of_separation_eV_per_guest": {"r²SCAN": -0.65, "PBEsol": -0.65, "RPBE": -0.61}, "at_this_coverage": {"r²SCAN": {"J_m2": -0.09, "percent_of_the_clean_work": -4.1}}, "agreement": "The methods agree on the sign. In r²SCAN, PBEsol and RPBE it lowers the work of separation of the boundary. They span 0.04 eV, or 6% of the largest."}, "with_the_guest_left_where_that_cut_finds_it": {"form": "added, 0.9 Å beneath the outermost plane of a face that ends in Al, though open to the vacuum", "r²SCAN": {"guest_to_neighbours_A": {"Al": [1.87, 1.87, 1.91], "Sc": [2.11]}, "largest_move_of_the_host_A": 0.23, "guest_Bader_charge_e": -2.46, "change_in_work_function_eV": -0.04, "segregation_energy_eV": -0.85}, "change_in_work_of_separation_eV_per_guest": {"r²SCAN": -0.1, "PBEsol": -0.07, "RPBE": -0.13}, "at_this_coverage": {"r²SCAN": {"J_m2": -0.01, "percent_of_the_clean_work": -0.6}}, "agreement": "The methods agree on the sign. In r²SCAN, PBEsol and RPBE it lowers the work of this parting, which isn't the easiest. They span 0.06 eV, or 46% of the largest."}}, "structure": {"about": "The lowest form at the boundary, relaxed in r²SCAN, in Å, from the guest outwards. The boundary is normal to z.", "cell": [[12.26, 0.0, 0.0], [0.0, 9.138, 0.0], [0.0, 0.0, 26.415]], "atoms": "N 0.00 0.00 0.00; Al 1.92 -0.13 -0.05; Al -1.92 -0.13 -0.04; Al 0.00 1.79 -0.74; Sc 0.00 -0.12 2.17; Sc 0.00 -1.08 -1.89; Al 2.11 2.43 0.96; Al -2.12 2.43 0.96; Al -2.13 -2.25 1.45; Al 2.13 -2.25 1.45; Al -2.06 0.76 -2.72; Al 2.06 0.75 -2.72; Al 2.02 -2.99 -1.06; Al -2.02 -2.99 -1.06; Al -2.03 1.55 3.43; Al 2.03 1.55 3.44; Al 0.00 -2.96 3.12; Al -2.05 3.46 -1.67; Al 2.05 3.47 -1.67; Sc 0.00 2.54 -3.58; Al 4.08 1.67 -0.75; Al -4.09 1.67 -0.75; Sc -4.05 0.02 2.04; Sc 4.05 0.02 2.04; Sc 0.00 -4.53 0.36; Sc 4.05 -1.08 -1.76; Sc -4.05 -1.08 -1.76; Al 0.00 -0.17 -4.57; Al -2.06 -2.01 -3.65; Al 2.06 -2.00 -3.65; Al 0.00 -3.89 -2.64; Al -2.06 -1.14 4.08; Al 2.07 -1.14 4.09; Al 0.00 0.68 5.05; Sc 0.00 3.45 4.19; Al -2.06 4.45 2.49; Al 2.06 4.45 2.49; Al 4.10 -2.94 3.14; Al -4.10 -2.94 3.14; Sc -4.09 2.55 -3.55; Sc 4.10 2.55 -3.55; Al 2.05 1.64 -5.42; Al -2.05 1.64 -5.42; Al -4.09 -0.18 -4.52; Al 4.09 -0.18 -4.51; Al 6.13 -0.09 -0.07; Sc -4.10 -4.56 0.32; Sc 4.10 -4.56 0.32; Sc 0.00 -2.93 -5.41; Al -4.09 -3.85 -2.63; Al 4.09 -3.85 -2.63; Sc 0.00 -2.06 5.94; Al -4.09 0.67 5.02; Al 4.09 0.67 5.02; Al -2.05 4.38 -4.47; Al 2.05 4.38 -4.46; Al 6.13 2.39 0.98; Al -6.13 -2.19 1.42; Al 2.05 -3.87 5.09; Al -2.05 -3.88 5.10; Al -6.13 0.73 -2.69; Sc -4.09 3.43 4.18; Sc 4.09 3.43 4.18; Al -2.05 -1.10 -6.38; Al 2.05 -1.10 -6.38; Al -2.04 2.54 6.01; Al 2.05 2.54 6.01; Al 6.13 -2.97 -1.06; Al 2.05 -0.22 6.85; Al -2.04 -0.22 6.86; Al -6.13 1.54 3.44; Al 0.00 3.46 -6.32; Al 6.13 3.47 -1.66; Sc 0.00 0.74 -7.29; Al -6.13 -1.99 -3.61; Sc -4.09 -2.93 -5.42; Sc 4.09 -2.93 -5.42; Al -6.13 -1.12 4.05; Sc -4.09 -2.06 5.96; Sc 4.09 -2.06 5.96; Sc 0.00 1.61 7.81; Al -6.13 4.47 2.47; Al 0.00 4.36 6.91; Al 4.09 3.46 -6.31; Al -4.09 3.47 -6.31; Al 6.13 1.64 -5.41; Sc -4.09 0.74 -7.27; Sc 4.09 0.74 -7.27; Al -2.04 -3.86 -7.21; Al 2.04 -3.86 -7.21; Al 0.00 -2.00 -8.19; Al 2.04 -2.95 7.81; Al -2.04 -2.96 7.81; Al -6.13 4.39 -4.45; Al 2.05 2.55 -8.14; Al -2.05 2.55 -8.14; Al 0.00 -1.13 8.70; Al -6.13 -3.88 5.10; Al 6.13 -1.10 -6.36; Al -6.13 2.53 6.01; Sc -4.09 1.61 7.80; Sc 4.09 1.61 7.80; Al -4.09 4.35 6.91; Al 4.09 4.35 6.91; Al -6.13 -0.22 6.84; Al -4.09 -1.99 -8.19; Al 4.09 -1.99 -8.19; Al -2.04 -0.19 -9.16; Al 2.05 -0.19 -9.16; Al -2.04 3.45 8.76; Al 2.04 3.45 8.76; Al -4.08 -1.13 8.70; Al 4.09 -1.13 8.70; Al -2.04 0.69 9.59; Al 2.04 0.69 9.59; Sc 0.00 4.37 -9.05; Al 0.00 1.61 -10.08; Al -6.13 -3.86 -7.21; Al -6.13 -2.95 7.81; Al -2.04 -2.87 -9.76; Al 2.05 -2.87 -9.76; Sc 0.00 -3.85 9.66; Al 6.13 2.55 -8.13; Sc -4.09 4.37 -9.05; Sc 4.09 4.37 -9.05; Al 0.00 2.56 10.58; Al -2.04 -2.04 10.52; Al 2.04 -2.04 10.52; Al -4.09 1.61 -10.08; Al 4.09 1.61 -10.08; Al -6.13 -0.19 -9.16; Sc -4.09 -3.85 9.66; Sc 4.09 -3.85 9.66; Sc 0.00 -1.32 -11.14; Al -6.13 3.45 8.76; Al -6.13 0.69 9.59; Sc 0.00 -0.21 11.43; Al -2.04 3.36 -10.75; Al 2.04 3.36 -10.75; Al 4.09 2.56 10.58; Al -4.09 2.56 10.58; Al -6.13 -2.87 -9.76; Sc -4.09 -1.32 -11.14; Sc 4.09 -1.32 -11.14; Al -2.04 0.88 -11.80; Al 2.04 0.88 -11.80; Sc -4.09 -0.21 11.43; Sc 4.09 -0.21 11.43; Al 6.13 -2.04 10.52; Al 2.04 1.69 12.15; Al -2.04 1.69 12.15; Al 2.04 4.36 11.54; Al -2.05 4.36 11.54; Al 0.00 -2.96 12.47; Al -6.13 3.36 -10.75; Al -2.04 -3.69 -12.23; Al 2.04 -3.69 -12.23; Sc 0.00 3.25 -12.88; Al -6.13 0.88 -11.80; Al -2.04 -1.21 13.14; Al 2.04 -1.21 13.14; Al -4.09 -2.96 12.47; Al 4.09 -2.96 12.47; Al -6.13 1.69 12.15; Al 6.13 4.36 11.54; Sc -4.09 3.25 -12.88; Sc 4.09 3.25 -12.88; Al -6.13 -3.69 -12.23; Al -6.13 -1.21 13.14"}, "run_times": ["relaxations with the learned potential PET-MAD, which propose the guest's sites, 3 runs (108 to 168 atoms): 129 to 432 s each on 16 vCPUs (AMD EPYC, Intel Xeon).", "r²SCAN relaxation, 17 runs (108 to 169 atoms): 79 to 542 s each on 8 vCPUs (AMD EPYC).", "r²SCAN single point, with a search for lower electronic states, in the DFT code, 3 runs (108 to 109 atoms): 355 to 442 s each on 8 vCPUs (AMD EPYC).", "PBEsol stresses of the perfect crystal, for its lattice, in the DFT code (4 atoms): 5 s on 16 vCPUs (AMD EPYC).", "PBEsol single point, with a search for lower electronic states, in the DFT code, 2 runs (108 to 109 atoms): 115 to 137 s each on 8 vCPUs (AMD EPYC).", "RPBE stresses of the perfect crystal, for its lattice, in the DFT code (4 atoms): 5 s on 16 vCPUs (AMD EPYC).", "RPBE single point, with a search for lower electronic states, in the DFT code, 2 runs (108 to 109 atoms): 137 to 166 s each on 8 vCPUs (AMD EPYC).", "r²SCAN single point, with a search for lower electronic states, in the DFT code, 6 runs (168 to 169 atoms): 29 to 47 s each on one H200.", "r²SCAN single point, with a search for lower electronic states, in the DFT code, 4 runs (168 to 169 atoms): 32 to 51 s each on one H100.", "PBEsol single point, with a search for lower electronic states, in the DFT code, 2 runs (169 atoms): 26 to 29 s each on one H100.", "PBEsol single point, with a search for lower electronic states, in the DFT code, 3 runs (168 to 169 atoms): 29 to 31 s each on one H200.", "RPBE single point, with a search for lower electronic states, in the DFT code, 5 runs (168 to 169 atoms): 20 to 41 s each on one H200."]}